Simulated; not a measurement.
{"material": "amorphous SiO₂/largely crystalline HfO₂ with an oxide layer of La, at 3.6×10¹⁴ cations/cm²", "family": "thinner and thicker dipole layers between amorphous silica and largely crystalline hafnia", "design": {"dopant": "La", "codopant": null, "share": 50, "cations": 4}, "added_cations_1e14_per_cm2": {"La": 3.63}, "method": "Learned potentials made this structure. NEP89 quenched the two films, and PET-MAD relaxed them, and then, with every mass set to 25 u, melted the middle of the stack at 5000 K, held it at 3200 K for 4.5 ps, cooled it to 1400 K in 9 ps and then to 100 K, and relaxed it. r²SCAN at 500 eV (PAW, Γ point, dipole correction) then relaxed it for up to 12 steps, towards 0.12 eV/Å. Atoms tagged 0 stayed where the potentials put them, and those tagged 2 moved as one body. The undoped stacks' and crystalline oxides' values were calculated beforehand in the DFT code, with the same PAW files. A threshold shift is the vacuum step of a blank, which is the same stack with a layer of HfO₂, less this stack's. The blank's layer has as many cations as this one. What HSE06 adds to the blank is taken from a blank with eight. No cell was tested for whether bonds still join the silica to the hafnia.", "check_against_measurements": "At this dose the method failed its check. With La, Al and Y, mean shifts from the blank were 0.165 V off, where predicting no shift gives 0.166, though the three came out in the measured order. From the stack with no layer, which wasn't the check's zero, they were 0.05 V off. The measured values were interpolated or scaled from other doses, and the other elements and quantities are unchecked at this one. Measured with La alone, in other stacks: −55 mV for each 10¹⁴/cm² (Suarez-Segovia et al., IEEE Electron Device Letters), and −0.35 V from a cap of unknown dose (Sato et al., VLSI Symposium 2008).", "limits": "There is no silicon channel, gate metal or fixed charge, and the layer was put at the interface by hand. The potentials have no explicit long-range electrostatics. PET-MAD's energies favour large dipoles more than r²SCAN's do, so it probably exaggerates differences between layers. The slab's free faces can set its gap. The melt's height is fixed by an assumed volume for each oxide, which the added thickness mostly repeats.", "note": "This is one small glass. Its step scatters from glass to glass by 0.6 to 1.2 V, depending on the layer, so only the mean of many is a prediction. A state's shares are as the DFT code divides it among the atoms, and another division would give other shares.", "zero_of_the_shifts": "The blank only adds HfO₂ to HfO₂, which should shift nothing, yet its vacuum step lies 0.21 ± 0.05 V from that of the stack with no layer, for an unknown cause. So the zero of these shifts is unsure by about that much, and those from the blank were mostly more negative than the measured ones.", "threshold_shift_of_all_cells_V": {"mean": -0.358, "standard_error": 0.069, "cells": 128, "mean_from_the_stack_with_no_layer": -0.145}, "r2SCAN": {"vacuum_step_hafnia_less_silica_eV": -1.839, "slab_gap_eV": 4.234, "highest_filled_state_shares": {"O": 0.94, "Si": 0.0, "Hf": 0.03, "La": 0.02}, "lowest_empty_state_shares": {"O": 0.39, "Si": 0.0, "Hf": 0.61, "La": 0.0}, "threshold_shift_V": 0.226, "largest_force_left_eV_per_angstrom": 0.564, "dopants": {"La": {"effective_coordination_number": 5.01, "oxygen_bond_angstrom": 2.419, "share_of_its_oxygens_on_Si": 0.68, "share_of_its_oxygens_on_Hf": 0.63}}, "Si_O_Si_bridges": 42, "oxygens_on_one_Si": 13, "O_O_bonds": 0}, "structure_from_the_learned_potentials": {"cell_angstrom": [10.5, 10.5, 28.0], "elements": "O O O O O O Si O O O O Si O Si O O O O O O Si Si O O O Si O O Si Si O O Si O O O Si Si O O O Si O Si O Si O O O O O Si Si Si O O Si Si O Si O Si O Si O O O Si O O O Si O Hf Hf O O Hf O Hf Hf O O Hf O O Hf O O O O O Hf Hf Hf O O O O O O Hf O Hf O O O Hf O Hf O Hf Hf Hf O O Hf O O O O O O Hf O O O O O O O O Hf O O O Hf Hf O O Hf Hf O O O O La O O La La O La O", "tags": "0111001010010010101010111001010000101100101101000110011100100100110111011222112211222222211111112221222212221112211111212111122211211221212221111111111111", "positions_angstrom": [[5.513, 0.102, 5.606], [9.517, 0.7, 9.831], [8.249, 7.224, 12.386], [8.368, 9.114, 10.711], [1.048, 9.253, 6.37], [4.401, 6.578, 8.495], [4.345, 3.506, 9.713], [0.268, 1.223, 5.565], [7.422, 3.573, 17.675], [9.171, 1.807, 7.551], [7.974, 6.078, 5.437], [3.365, 4.865, 13.747], [6.774, 4.021, 6.416], [9.333, 6.546, 8.179], [8.378, 1.115, 12.043], [2.059, 8.61, 8.684], [10.288, 8.891, 12.812], [5.366, 3.629, 8.497], [9.1, 6.717, 9.805], [2.837, 3.448, 9.057], [5.167, 7.65, 9.46], [8.251, 4.642, 6.216], [4.753, 4.667, 10.838], [6.48, 7.211, 10.334], [4.074, 3.571, 13.138], [6.03, 10.327, 8.62], [4.247, 4.987, 6.452], [6.687, 0.353, 10.018], [10.263, 1.562, 8.704], [2.358, 8.488, 10.296], [8.074, 7.434, 7.624], [4.642, 2.486, 6.198], [9.298, 1.867, 5.931], [9.106, 3.44, 5.494], [1.214, 0.598, 13.382], [2.879, 0.58, 6.105], [5.167, 3.464, 11.936], [1.318, 5.898, 11.69], [4.71, 0.629, 8.08], [7.489, 8.835, 5.51], [2.244, 8.924, 13.864], [4.408, 0.924, 6.49], [1.449, 7.38, 11.053], [1.257, 9.586, 12.749], [7.22, 0.104, 7.567], [4.359, 6.278, 16.11], [5.75, 8.758, 8.383], [9.016, 5.047, 7.605], [2.831, 7.26, 6.549], [1.533, 2.752, 11.465], [1.891, 9.75, 11.231], [1.318, 0.357, 6.486], [1.547, 7.996, 7.276], [1.519, 3.499, 10.051], [2.655, 5.814, 12.654], [1.32, 5.072, 10.315], [7.268, 7.373, 6.191], [4.265, 6.544, 6.873], [8.662, 5.252, 16.339], [5.257, 3.793, 6.884], [1.049, 0.831, 8.023], [8.827, 8.434, 13.405], [5.643, 7.14, 6.23], [7.098, 10.354, 5.955], [4.738, 2.32, 10.81], [3.982, 8.254, 10.412], [0.276, 7.023, 7.559], [8.201, 0.238, 10.69], [0.132, 5.474, 12.709], [0.219, 2.998, 9.242], [8.124, 0.929, 5.293], [8.033, 7.539, 10.765], [5.888, 1.397, 17.72], [0.461, 1.846, 22.276], [0.462, 7.101, 22.274], [5.714, 2.999, 22.698], [3.465, 9.991, 16.666], [5.502, 3.326, 17.263], [9.215, 8.251, 22.699], [9.212, 9.686, 21.17], [0.285, 0.568, 18.519], [9.243, 9.739, 18.998], [2.206, 8.248, 22.7], [7.461, 7.102, 22.279], [7.461, 0.597, 20.69], [3.96, 0.597, 20.688], [2.211, 4.435, 21.177], [5.712, 8.25, 22.707], [9.212, 5.808, 22.648], [4.412, 7.334, 17.479], [0.741, 2.25, 17.545], [2.179, 4.634, 19.016], [2.188, 8.436, 17.298], [3.024, 0.176, 14.716], [7.466, 0.339, 18.452], [9.312, 4.831, 18.958], [7.465, 3.323, 20.883], [3.961, 5.848, 20.692], [0.464, 5.84, 20.695], [5.601, 4.842, 18.962], [0.463, 3.314, 20.885], [3.961, 7.099, 22.279], [5.708, 0.559, 22.644], [2.21, 9.684, 21.169], [8.997, 1.68, 18.292], [0.461, 8.564, 20.876], [2.214, 5.806, 22.649], [5.713, 4.439, 21.173], [2.423, 1.901, 15.386], [4.113, 0.451, 18.417], [2.175, 7.211, 18.891], [5.711, 9.687, 21.175], [9.215, 4.437, 21.176], [7.493, 5.639, 18.08], [2.756, 7.011, 15.875], [0.62, 4.643, 16.858], [2.242, 3.303, 16.671], [5.682, 9.832, 19.074], [2.209, 2.996, 22.706], [9.101, 2.809, 15.063], [3.962, 3.322, 20.888], [3.824, 4.821, 16.91], [2.222, 4.421, 14.803], [3.792, 5.908, 18.733], [6.042, 5.828, 16.436], [9.21, 0.556, 22.643], [3.962, 8.57, 20.89], [0.461, 0.59, 20.691], [5.938, 3.126, 15.396], [4.753, 0.456, 14.021], [7.46, 5.849, 20.695], [0.355, 7.297, 17.147], [9.177, 8.632, 16.814], [9.212, 2.998, 22.703], [5.71, 5.808, 22.647], [0.514, 9.77, 16.956], [7.462, 1.853, 22.272], [0.552, 5.828, 18.561], [7.46, 8.57, 20.888], [2.21, 0.554, 22.641], [3.96, 1.849, 22.273], [9.364, 3.334, 16.977], [2.232, 10.053, 18.961], [8.137, 7.476, 17.974], [9.194, 7.788, 14.904], [3.64, 2.377, 17.905], [10.367, 2.351, 12.865], [7.756, 9.555, 13.672], [6.605, 3.418, 12.641], [0.626, 6.2, 14.918], [7.135, 4.861, 14.533], [7.877, 10.118, 16.643], [6.869, 1.063, 14.144], [4.537, 5.782, 14.504]]}, "structure_after_r2SCAN": {"cell_angstrom": [10.5, 10.5, 28.0], "elements": "O O O O O O Si O O O O Si O Si O O O O O O Si Si O O O Si O O Si Si O O Si O O O Si Si O O O Si O Si O Si O O O O O Si Si Si O O Si Si O Si O Si O Si O O O Si O O O Si O Hf Hf O O Hf O Hf Hf O O Hf O O Hf O O O O O Hf Hf Hf O O O O O O Hf O Hf O O O Hf O Hf O Hf Hf Hf O O Hf O O O O O O Hf O O O O O O O O Hf O O O Hf Hf O O Hf Hf O O O O La O O La La O La O", "tags": "0111001010010010101010111001010000101100101101000110011100100100110111011222112211222222211111112221222212221112211111212111122211211221212221111111111111", "positions_angstrom": [[5.513, 0.102, 5.606], [9.506, 0.686, 9.812], [8.196, 7.208, 12.311], [8.339, 9.087, 10.597], [1.048, 9.253, 6.37], [4.401, 6.578, 8.495], [4.337, 3.492, 9.691], [0.268, 1.223, 5.565], [7.358, 3.695, 17.498], [9.171, 1.807, 7.551], [7.974, 6.078, 5.437], [3.399, 4.946, 13.521], [6.774, 4.021, 6.416], [9.333, 6.546, 8.179], [8.343, 1.091, 12.0], [2.059, 8.61, 8.684], [10.096, 9.052, 12.66], [5.366, 3.629, 8.497], [9.073, 6.671, 9.797], [2.837, 3.448, 9.057], [5.128, 7.666, 9.457], [8.251, 4.642, 6.216], [4.747, 4.663, 10.79], [6.43, 7.182, 10.32], [4.09, 3.586, 13.061], [6.03, 10.327, 8.62], [4.247, 4.987, 6.452], [6.667, 0.36, 10.013], [10.263, 1.562, 8.704], [2.327, 8.533, 10.284], [8.074, 7.434, 7.624], [4.642, 2.486, 6.198], [9.298, 1.867, 5.931], [9.106, 3.44, 5.494], [1.075, 0.772, 13.162], [2.879, 0.58, 6.105], [5.172, 3.445, 11.861], [1.286, 5.896, 11.448], [4.71, 0.629, 8.08], [7.489, 8.835, 5.51], [1.99, 9.061, 13.782], [4.408, 0.924, 6.49], [1.359, 7.45, 11.012], [1.066, 9.738, 12.619], [7.22, 0.104, 7.567], [4.428, 6.497, 15.788], [5.75, 8.758, 8.383], [9.016, 5.047, 7.605], [2.831, 7.26, 6.549], [1.616, 3.112, 11.505], [1.818, 9.82, 11.154], [1.318, 0.357, 6.486], [1.547, 7.996, 7.276], [1.524, 3.6, 9.998], [2.651, 5.831, 12.387], [1.257, 5.198, 9.999], [7.268, 7.373, 6.191], [4.265, 6.544, 6.873], [8.495, 5.304, 16.036], [5.257, 3.793, 6.884], [1.049, 0.831, 8.023], [8.663, 8.513, 13.27], [5.643, 7.14, 6.23], [7.098, 10.354, 5.955], [4.721, 2.295, 10.764], [3.948, 8.278, 10.418], [0.276, 7.023, 7.559], [8.183, 0.214, 10.649], [0.098, 5.452, 12.457], [0.2, 2.955, 9.346], [8.124, 0.929, 5.293], [7.985, 7.523, 10.691], [5.834, 1.469, 17.219], [0.384, 1.963, 21.889], [0.384, 7.218, 21.887], [5.637, 3.116, 22.311], [3.431, 10.198, 16.308], [5.471, 3.436, 16.97], [9.138, 8.367, 22.312], [9.135, 9.803, 20.783], [0.23, 0.744, 18.149], [9.179, 9.875, 18.628], [2.129, 8.365, 22.313], [7.384, 7.219, 21.892], [7.384, 0.714, 20.303], [3.883, 0.713, 20.3], [2.134, 4.552, 20.79], [5.634, 8.367, 22.32], [9.134, 5.925, 22.261], [4.352, 7.543, 17.234], [0.686, 2.473, 17.301], [2.051, 4.794, 18.585], [2.242, 8.601, 16.941], [2.907, 0.439, 14.419], [7.369, 0.426, 18.055], [9.296, 4.805, 18.616], [7.388, 3.44, 20.496], [3.884, 5.965, 20.305], [0.387, 5.956, 20.308], [5.526, 5.001, 18.611], [0.386, 3.43, 20.498], [3.884, 7.216, 21.892], [5.631, 0.676, 22.257], [2.133, 9.8, 20.782], [8.913, 1.728, 17.778], [0.384, 8.68, 20.489], [2.137, 5.923, 22.262], [5.636, 4.556, 20.786], [2.382, 2.115, 15.2], [4.04, 0.633, 18.046], [2.075, 7.361, 18.533], [5.634, 9.804, 20.788], [9.138, 4.554, 20.789], [7.454, 5.726, 17.781], [2.911, 7.236, 15.474], [0.505, 4.866, 16.473], [2.178, 3.577, 16.447], [5.6, 9.982, 18.707], [2.132, 3.112, 22.318], [9.055, 2.885, 14.763], [3.884, 3.438, 20.501], [3.883, 5.012, 16.564], [2.232, 4.638, 14.592], [3.678, 6.061, 18.367], [6.091, 6.231, 16.13], [9.133, 0.673, 22.256], [3.885, 8.687, 20.503], [0.384, 0.706, 20.304], [5.99, 3.372, 15.14], [4.637, 0.692, 13.711], [7.383, 5.966, 20.308], [0.509, 7.494, 16.62], [9.259, 8.728, 16.614], [9.134, 3.115, 22.316], [5.632, 5.925, 22.26], [0.457, 9.966, 16.616], [7.384, 1.97, 21.885], [0.36, 6.066, 18.142], [7.383, 8.687, 20.501], [2.133, 0.671, 22.254], [3.883, 1.966, 21.886], [9.306, 3.469, 16.66], [2.186, 10.193, 18.591], [8.817, 7.274, 17.938], [9.121, 7.879, 14.725], [3.612, 2.565, 17.644], [10.214, 2.606, 12.635], [7.468, 9.506, 13.463], [6.645, 3.433, 12.477], [0.819, 6.574, 14.452], [7.122, 5.129, 14.177], [7.731, 9.995, 16.354], [6.806, 1.129, 14.0], [4.598, 5.9, 14.19]]}, "run_times": ["melt and quench of 2 cells with the learned potential PET-MAD, 64 runs (154 atoms): 1,943 to 4,357 s each on 4 vCPUs (AMD EPYC, Intel Xeon).", "r²SCAN relaxation, 128 runs (154 atoms): 103 to 865 s each on 16 vCPUs (AMD EPYC, Intel Xeon).", "HSE06 single point, 4 runs (154 atoms): 361 to 417 s each on 16 vCPUs (AMD EPYC)."]}